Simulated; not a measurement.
{"formula": "FeRh6Al", "space_group": "C2/m", "property": "plasma frequency and Fermi velocity", "method": {"name": "r²SCAN", "program": "The DFT code and BoltzTraP2 26.3.1", "known_error": "In our tests on 28 metals, its plasma frequencies missed the measured ones by 13% in the median and were mostly too high, most of all in the magnets Fe and FeSn, at 1.7 and 2.6 times the measured."}, "notes": ["BoltzTraP2 interpolated the bands from 5670 irreducible k-points. The sums over the Fermi surface are at 300 K, without spin–orbit coupling. The plasma frequency is Drude's, unscreened. All electrons are taken to have one mean free path λ, which isn't calculated. Correlations that make electrons heavier are left out.", "These are the figures of the magnetic order that is given, and can change much with that order.", "The remaining notes are on the crystal's structure and ground state.", "r²SCAN puts the magnetic metals Cr, Fe and Co too low in energy beside many of their compounds, so one that has been made can seem unstable, most of all where that element is among its competing phases.", "r²SCAN can give a metal moments that are too large, or that the real one lacks, and can choose the wrong order."], "values": {"plasma_frequency_eV": 2.46, "rms_fermi_velocity_1e5_m_per_s": 2.02, "resistivity_times_mean_free_path_1e-16_ohm_m2": 18.6, "lowest_plasma_frequency_eV": 2.24, "highest_plasma_frequency_eV": 2.61, "resistivity_times_mean_free_path_along_best_axis_1e-16_ohm_m2": 16.5, "resistivity_times_mean_free_path_along_worst_axis_1e-16_ohm_m2": 21.4}, "structure": {"cell": {"a": 8.404, "b": 3.809, "c": 7.61, "beta": 116.99}, "sites": [["Fe", "2a", 0, 0, 0], ["Rh", "4i", 0.2488, 0, 0.8749], ["Rh", "4i", 0.2504, 0, 0.3744], ["Rh", "4i", 0.4991, 0, 0.7526], ["Al", "2c", 0, 0, 0.5]], "relaxed_in": "r²SCAN", "starting_structure": "a calculated one from the Alexandria database"}, "ground_state": {"method": "r²SCAN", "program": "dft", "energy_above_hull_meV_per_atom": 60, "magnetic_order": "antiferromagnetic"}, "notes_on_the_results": {"notes": ["The plasma frequency is 2.61 eV along b, 2.52 at 7° from [10−1] and 2.24 at 14° from [101], with a root mean square of 2.46. On their own k-mesh, these sums have 0.77 states per eV and atom at the Fermi level.", "The resistivity times λ is 16.5 × 10⁻¹⁶ Ω m² along b, 18.4 at 19° from a and 21.4 at 19° from the normal to the ab plane, with a harmonic mean of 18.6."]}, "run_times": {"this_property": ["r²SCAN single point with band energies, 32 runs (16 atoms, 432 k-points, spin-polarised): from 39 s (bands at 334 k-points) to 81 s (bands at 320 k-points) on 16 vCPUs, summing to 34 min.", "BoltzTraP2, band interpolation and Boltzmann transport, 4 runs (16 atoms): from 6 s (26 bands, 111 irreducible k-points) to 28 s (28 bands, 1,985 irreducible k-points) on 4 vCPUs (AMD EPYC), summing to 51 s.", "BoltzTraP2, band interpolation and Boltzmann transport (16 atoms, 28 bands, 5,670 irreducible k-points): 92 s on 32 vCPUs (AMD EPYC).", "Together these used 9.8 vCPU-hours."]}}